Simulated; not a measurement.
{"molecule": "WCl(OH)", "what": "How chloro(hydroxo)tungsten ionises, takes up an electron and breaks into ions, in the gas", "formula": "HClOW", "ligands": {"OH": "hydroxo"}, "about": "Each species is calculated as one molecule in vacuum, in its lowest form found. Molecules are chosen to fill series, and some have never been made.", "series": ["The ions of MCl(OH), in the gas", "The ions of W(OH)X, in the gas", "The ions of WClX, in the gas", "The ions of WClₙ(OH), in the gas", "The ions of WCl₂₋ₙ(OH)ₙ, in the gas", "Ions by the loss of Cl from MCl(OH), in the gas", "Ions by the loss of X from W(OH)X, in the gas", "Ions by the loss of Cl from WClX, in the gas", "Ions by the loss of Cl from WClₙ(OH), in the gas", "Ions by the loss of OH from MCl(OH), in the gas", "Ions by the loss of OH from W(OH)X, in the gas", "Ions by the loss of X from WClX, in the gas", "Ions by the loss of OH from WClₙ(OH), in the gas"], "method": {"program": "PySCF 2.15.1, with density fitting. Our own code converges most of its orbitals, by direct minimisation, moves the atoms, and does some of its sums in a faster order.", "structures": "Relaxed in ωB97X-D3(BJ) and def2-TZVP (def2-SVP on C and H past 12 atoms), with core potentials beyond Kr, and with diffuse s and p functions for an anion. Differences of its forces gave the harmonic vibrations. Hirshfeld's charges and spins rest on spherical, spin-restricted Hartree–Fock atoms in their ground configurations, with fractional fillings.", "search": "A neutral's shapes, conformers and spins were searched with the learned potential OrbMol-v2, and then with DFT. Each ion was relaxed in its likely spins, first in def2-SVP, from the neutral's structure, from forms that the potential proposed and, with up to 8 atoms, from stretched and bent ones. It's the lowest form that any start reached, even if its bonds changed. Other isomers weren't searched for, and may lie lower.", "energies": "Differences of single points on those structures, with all electrons and scalar relativity (X2C), in x2c-TZVPPall with diffuse s, p and d functions (on H, x2c-TZVPall with a diffuse s). Each electronic state is the lowest found in ωB97X-D3(BJ), and the other methods start from it. Open shells are unrestricted, and so is a singlet where that was found to lower it. The main method is ωB97M-V, whose VV10 term is added after convergence, and B2GP-PLYP is a double hybrid. Each species has the spin that is lowest in ωB97M-V, unless all three other functionals put another lower. PBE0, and r²SCAN more so, tend to spread a hole or an extra electron too widely, which makes such ions too stable. An anion counts only if it holds its electron, in ωB97M-V and at its own structure, since the energy of one that doesn't depends on the basis.", "CCSD(T)": "On BHandHLYP's determinant of the same state, in x2c-QZVPPall with diffuse s to f functions (on H, x2c-TZVPPall with diffuse s and p). The empty orbitals are cut to the natural ones with fillings over about 10⁻⁴, and MP2 adds the rest. The valence is correlated, with the outer core of groups 1 to 12 and the filled d shell of groups 13 and 14. It isn't extrapolated to a complete basis.", "shared_terms": "Every method's value includes the same spin–orbit shift, from two-component X2C with Boettger's screening, in a split-valence basis, with 30% exact and 70% non-collinear Slater exchange, whose spin part is scaled where a transition metal's spin would otherwise change. In tests that scaling itself lowered a state by up to 0.14 eV (2% of an ionisation energy), and which states had it isn't recorded. The shift can also miss much of a degenerate level's lowering, which matters most in small radicals of heavy metals. Adiabatic values and thresholds are for 0 K, with the same unscaled zero-point energies. Vertical ones have none. An affinity is positive where the anion lies below the neutral.", "neutrals_whose_search_was_refined_in_PBE0-D3(BJ)_in_dft": ["WCl", "OH"]}, "checks_against_measurements": ["On 24 measured vertical ionisation energies of transition metals' compounds (d⁰ and d¹⁰ halides and oxides, metallocenes and two carbonyls), ωB97M-V is off by a mean of 0.22 eV (2.3%), which passes the limit of 5% that was set beforehand, as do its trends. It had no case like this one, so this counts as unchecked.", "On 23 measured adiabatic ionisation energies of transition metals' compounds (small oxides, carbonyls, Cp compounds and three monofluorides), ωB97M-V is off by a mean of 0.22 eV (2.9%), which passes the limit of 5% that was set beforehand, as do its trends. It had no case like this one, so this counts as unchecked.", "On 36 measured adiabatic electron affinities of transition metals' compounds (mostly oxides and carbonyls, with only two halides), ωB97M-V is off by a mean of 0.20 eV (9.8%), which passes the limit of 12% that was set beforehand, as do its trends. It had no case like this one, so this counts as unchecked.", "On 14 measured vertical detachment energies (two thirds of them of metal halides' closed-shell anions), ωB97M-V is off by a mean of 0.13 eV (2.7%), but that is too few to judge. It gave no value for 1 more. Its mean signed error is -2.0%, and its largest is 0.22 eV. Its differences between related molecules are 17% off, and 5 of the 5 that are clearly not zero have the right sign. The other methods' mean errors are PBE0-D3(BJ) 11.1% on 14, r²SCAN-D4 15.0% on 14, B2GP-PLYP-D3(BJ) 5.4% on 14, CCSD(T) 1.2% on 14.", "On 16 measured thresholds of dissociative ionisation (of halomethanes, three hydrides and three carbonyls), ωB97M-V is off by a mean of 0.25 eV (2.1%), which passes the limit of 3% that was set beforehand, as do its trends. It had no case like this one, so this counts as unchecked.", "Vertical affinities and the other thresholds have no check of their own."], "check_of_the_search": "120 of these molecules, of up to 25 atoms, were drawn at random and calculated again from other starts, with twice the search. Of 63 main-group ones, 59 kept their ionisation energies and adiabatic affinity within 0.05 eV (about 0.5% of an ionisation energy), and in 1 a value changed by over 0.2 eV or only one search found the ion. Of 57 with a transition metal, 54 kept their ionisation energies and adiabatic affinity within 0.05 eV (about 0.5% of an ionisation energy), and in none a value changed by over 0.2 eV or only one search found the ion.", "check_in_a_second_code": "Psi4 1.11 repeated ωB97M-V's single points for 56 small molecules drawn at random, from its own first guess and with no search for the electronic state. Of 99 adiabatic ionisation energies and affinities, 88 agree within 0.02 eV (about 0.2% of an ionisation energy, or 1% of an affinity), and 9 differ by over 0.1 eV. In 8 of those Psi4's total energies are the higher, as they would be if it stopped in a higher state. The median difference is 0.3 meV. ", "doubts": ["Some of these results are doubtful; see the notes after them."], "ionisation": {"vertical_ionisation_energy": {"eV": {"ωB97M-V": 7.79, "PBE0-D3(BJ)": 7.36, "r²SCAN-D4": 7.12, "B2GP-PLYP-D3(BJ)": 7.56, "CCSD(T)": 7.53}, "agreement": "They agree on its sign, and span 0.67 eV (9% of ωB97M-V's).", "of_which_eV": {"spin–orbit": 0.13}}, "adiabatic_ionisation_energy": {"eV": {"ωB97M-V": 7.72, "PBE0-D3(BJ)": 7.3, "r²SCAN-D4": 7.06, "B2GP-PLYP-D3(BJ)": 7.52, "CCSD(T)": 7.5}, "agreement": "They agree on its sign, and span 0.66 eV (9% of ωB97M-V's).", "of_which_eV": {"zero-point": 0.01, "spin–orbit": 0.13}}, "the_ion's_relaxation_from_the_neutral's_structure_in_ωB97M-V_eV": -0.07, "the_orbital_that_is_emptied_in_ωB97M-V": {"percent_on": {"W 6s": 59, "W 5d": 39}, "rms_radius_Å": 1.7, "without_that_electron_it_is_a": "quartet"}}, "attachment": {"vertical_electron_affinity": {"eV": {"ωB97M-V": 0.57, "PBE0-D3(BJ)": 0.7, "r²SCAN-D4": 0.71, "B2GP-PLYP-D3(BJ)": 0.56, "CCSD(T)": 0.66}, "agreement": "They agree on its sign, and span 0.15 eV (26% of ωB97M-V's).", "of_which_eV": {"spin–orbit": -0.07}}, "adiabatic_electron_affinity": {"eV": {"ωB97M-V": 1.13, "PBE0-D3(BJ)": 1.23, "r²SCAN-D4": 1.26, "B2GP-PLYP-D3(BJ)": 1.12, "CCSD(T)": 1.26}, "agreement": "They agree on its sign, and span 0.14 eV (12% of ωB97M-V's).", "of_which_eV": {"zero-point": 0.05, "spin–orbit": -0.12}}, "anion's_vertical_detachment_energy": {"eV": {"ωB97M-V": 1.77, "PBE0-D3(BJ)": 1.42, "r²SCAN-D4": 1.3, "B2GP-PLYP-D3(BJ)": 1.64, "CCSD(T)": 1.67}, "agreement": "They agree on its sign, and span 0.47 eV (27% of ωB97M-V's).", "of_which_eV": {"spin–orbit": 0.03}}, "the_ion's_relaxation_from_the_neutral's_structure_in_ωB97M-V_eV": -0.57, "the_extra_electron's_orbital_in_the_relaxed_anion_in_ωB97M-V": {"percent_on": {"W 6s": 64, "W 5d": 30, "beyond the free atoms' filled and partly filled shells": 5}, "rms_radius_Å": 2.1, "without_that_electron_it_is_a": "quintet"}}, "breaking": {"a_threshold_is": "The least energy that an electron has to bring, for two parts at rest in their lowest forms. An ion can appear later than that, since no barrier or rate of breaking is calculated, and attachment happens only at the molecule's resonances, which aren't calculated either. A negative threshold means that the step gives out energy. To break a bond into neutrals or an ion pair, an electron usually has to excite the molecule first, which can take several eV more than the energy given. Only the breaks that are listed were calculated, and another, such as one within a ligand or the loss of H2 or HX, may need less.", "breaks": [{"parts": [{"species": "W(OH)", "name": "hydroxotungsten", "spins": {"W(OH)": "quartet", "W(OH)⁺": "quintet", "W(OH)⁻": "quintet"}, "in_ωB97M-V_eV": {"adiabatic ionisation energy": 7.5, "adiabatic electron affinity": 0.83}}, {"species": "Cl", "name": "chlorine atom", "spins": {"Cl": "doublet", "Cl⁺": "triplet", "Cl⁻": "singlet"}, "in_ωB97M-V_eV": {"adiabatic ionisation energy": 12.99, "adiabatic electron affinity": 3.59}}], "thresholds": [{"bond dissociation energy at 0 K": "WCl(OH) → W(OH) + Cl", "eV": {"ωB97M-V": 4.92, "PBE0-D3(BJ)": 4.84, "r²SCAN-D4": 4.86, "B2GP-PLYP-D3(BJ)": 4.96, "CCSD(T)": 4.77}, "agreement": "They agree on its sign, and span 0.19 eV (4% of ωB97M-V's).", "of_which_eV": {"zero-point": -0.06, "spin–orbit": -0.13}}, {"dissociative ionisation": "e⁻ + WCl(OH) → W(OH)⁺ + Cl + 2 e⁻", "eV": {"ωB97M-V": 12.42, "PBE0-D3(BJ)": 11.99, "r²SCAN-D4": 11.89, "B2GP-PLYP-D3(BJ)": 12.3, "CCSD(T)": 12.2}, "agreement": "They agree on its sign, and span 0.53 eV (4% of ωB97M-V's).", "of_which_eV": {"zero-point": -0.06, "spin–orbit": 0.09}, "dissociation_energy_of_WCl(OH)⁺_into_these_in_ωB97M-V_eV": 4.7}, {"dissociative ionisation": "e⁻ + WCl(OH) → W(OH) + Cl⁺ + 2 e⁻", "eV": {"ωB97M-V": 17.9, "PBE0-D3(BJ)": 17.81, "r²SCAN-D4": 17.89, "B2GP-PLYP-D3(BJ)": 17.84, "CCSD(T)": 17.67}, "agreement": "They agree on its sign, and span 0.23 eV (1% of ωB97M-V's).", "of_which_eV": {"zero-point": -0.06, "spin–orbit": -0.11}, "dissociation_energy_of_WCl(OH)⁺_into_these_in_ωB97M-V_eV": 10.18}, {"dissociative attachment": "e⁻ + WCl(OH) → W(OH)⁻ + Cl", "eV": {"ωB97M-V": 4.09, "PBE0-D3(BJ)": 3.9, "r²SCAN-D4": 3.85, "B2GP-PLYP-D3(BJ)": 4.17, "CCSD(T)": 3.85}, "agreement": "They agree on its sign, and span 0.32 eV (8% of ωB97M-V's).", "of_which_eV": {"zero-point": -0.08, "spin–orbit": 0.09}, "dissociation_energy_of_WCl(OH)⁻_into_these_in_ωB97M-V_eV": 5.22}, {"dissociative attachment": "e⁻ + WCl(OH) → W(OH) + Cl⁻", "eV": {"ωB97M-V": 1.33, "PBE0-D3(BJ)": 1.32, "r²SCAN-D4": 1.29, "B2GP-PLYP-D3(BJ)": 1.45, "CCSD(T)": 1.25}, "agreement": "They agree on its sign, and span 0.20 eV (15% of ωB97M-V's).", "of_which_eV": {"zero-point": -0.06, "spin–orbit": -0.09}, "dissociation_energy_of_WCl(OH)⁻_into_these_in_ωB97M-V_eV": 2.46}, {"ion pair": "e⁻ + WCl(OH) → W(OH)⁺ + Cl⁻ + e⁻", "eV": {"ωB97M-V": 8.83, "PBE0-D3(BJ)": 8.47, "r²SCAN-D4": 8.32, "B2GP-PLYP-D3(BJ)": 8.8, "CCSD(T)": 8.67}, "agreement": "They agree on its sign, and span 0.51 eV (6% of ωB97M-V's).", "of_which_eV": {"zero-point": -0.06, "spin–orbit": 0.13}}]}, {"parts": [{"species": "WCl", "name": "tungsten monochloride", "spins": {"WCl": "sextet", "WCl⁺": "quintet", "WCl⁻": "quintet"}, "in_ωB97M-V_eV": {"adiabatic ionisation energy": 7.91, "adiabatic electron affinity": 1.68}}, {"species": "OH", "name": "hydroxyl radical", "spins": {"OH": "doublet", "OH⁺": "triplet", "OH⁻": "singlet"}, "in_ωB97M-V_eV": {"adiabatic ionisation energy": 12.98, "adiabatic electron affinity": 1.7}}], "thresholds": [{"bond dissociation energy at 0 K": "WCl(OH) → WCl + OH", "eV": {"ωB97M-V": 5.29, "PBE0-D3(BJ)": 4.73, "r²SCAN-D4": 4.64, "B2GP-PLYP-D3(BJ)": 5.27, "CCSD(T)": 5.11}, "agreement": "They agree on its sign, and span 0.65 eV (12% of ωB97M-V's).", "of_which_eV": {"zero-point": -0.13, "spin–orbit": 0.2}}, {"dissociative ionisation": "e⁻ + WCl(OH) → WCl⁺ + OH + 2 e⁻", "eV": {"ωB97M-V": 13.2, "PBE0-D3(BJ)": 12.71, "r²SCAN-D4": 12.63, "B2GP-PLYP-D3(BJ)": 13.11, "CCSD(T)": 13.02}, "agreement": "They agree on its sign, and span 0.57 eV (4% of ωB97M-V's).", "of_which_eV": {"zero-point": -0.13, "spin–orbit": 0.08}, "dissociation_energy_of_WCl(OH)⁺_into_these_in_ωB97M-V_eV": 5.48}, {"dissociative ionisation": "e⁻ + WCl(OH) → WCl + OH⁺ + 2 e⁻", "eV": {"ωB97M-V": 18.26, "PBE0-D3(BJ)": 17.69, "r²SCAN-D4": 17.64, "B2GP-PLYP-D3(BJ)": 18.2, "CCSD(T)": 18.03}, "agreement": "They agree on its sign, and span 0.62 eV (3% of ωB97M-V's).", "of_which_eV": {"zero-point": -0.17, "spin–orbit": 0.2}, "dissociation_energy_of_WCl(OH)⁺_into_these_in_ωB97M-V_eV": 10.54}, {"dissociative attachment": "e⁻ + WCl(OH) → WCl⁻ + OH", "eV": {"ωB97M-V": 3.6, "PBE0-D3(BJ)": 3.38, "r²SCAN-D4": 3.36, "B2GP-PLYP-D3(BJ)": 3.72, "CCSD(T)": 3.43}, "agreement": "They agree on its sign, and span 0.36 eV (10% of ωB97M-V's).", "of_which_eV": {"zero-point": -0.14, "spin–orbit": -0.05}, "dissociation_energy_of_WCl(OH)⁻_into_these_in_ωB97M-V_eV": 4.74}, {"dissociative attachment": "e⁻ + WCl(OH) → WCl + OH⁻", "eV": {"ωB97M-V": 3.58, "PBE0-D3(BJ)": 3.15, "r²SCAN-D4": 3.03, "B2GP-PLYP-D3(BJ)": 3.53, "CCSD(T)": 3.33}, "agreement": "They agree on its sign, and span 0.55 eV (15% of ωB97M-V's).", "of_which_eV": {"zero-point": -0.13, "spin–orbit": 0.2}, "dissociation_energy_of_WCl(OH)⁻_into_these_in_ωB97M-V_eV": 4.72}, {"ion pair": "e⁻ + WCl(OH) → WCl⁺ + OH⁻ + e⁻", "eV": {"ωB97M-V": 11.49, "PBE0-D3(BJ)": 11.13, "r²SCAN-D4": 11.01, "B2GP-PLYP-D3(BJ)": 11.37, "CCSD(T)": 11.24}, "agreement": "They agree on its sign, and span 0.48 eV (4% of ωB97M-V's).", "of_which_eV": {"zero-point": -0.12, "spin–orbit": 0.08}}]}], "notes": ["In ωB97M-V the lowest dissociative ionisation here is e⁻ + WCl(OH) → W(OH)⁺ + Cl + 2 e⁻, at 12.42 eV. It's the lowest in the other methods too.", "In ωB97M-V the lowest dissociative attachment here is e⁻ + WCl(OH) → W(OH) + Cl⁻, at 1.33 eV. It's the lowest in the other methods too."]}, "structures": [{"species": "WCl(OH)", "spin": "triplet", "⟨S²⟩_in_ωB97M-V": 2.01, "spins_relaxed": ["singlet", "triplet", "quintet"], "electronic_energies_of_other_low_spins_over_this_one_eV": {"quintet": {"ωB97M-V": 0.35, "PBE0-D3(BJ)": -0.09, "r²SCAN-D4": -0.24, "B2GP-PLYP-D3(BJ)": 0.26}, "singlet": {"ωB97M-V": 0.35, "PBE0-D3(BJ)": 0.24, "r²SCAN-D4": -0.13, "B2GP-PLYP-D3(BJ)": 0.28, "note": "This is a mixture of spins (⟨S²⟩ is 1.00 in ωB97M-V), so the pure singlet's gap may differ much. It's probably about twice as large."}}, "starts_relaxed": {"by the learned potential": 78, "by DFT": 15}, "in_ωB97X-D3(BJ)": {"parts": [{"part": "W", "count": 1, "Hirshfeld_charge_e": 0.21, "Hirshfeld_spin": 2.02}, {"part": "Cl", "count": 1, "distances_Å": {"W–Cl": 2.232}, "Hirshfeld_charge_e": -0.14, "Hirshfeld_spin": 0.0}, {"part": "OH", "count": 1, "distances_Å": {"W–O": 1.817}, "Hirshfeld_charge_e": -0.06, "Hirshfeld_spin": -0.01}], "angles_degrees": {"Cl–W–O": [179]}, "zero_point_energy_eV": 0.389, "harmonic_wavenumbers_cm⁻¹": "46 47 418 503 505 797 3965", "atoms_Å": "W 0.000 0.000 0.000; Cl -0.682 -0.592 -2.041; O 0.564 0.466 1.663; H 0.867 0.698 2.539"}}, {"species": "WCl(OH)⁺", "spin": "quartet", "⟨S²⟩_in_ωB97M-V": 3.76, "spins_relaxed": ["doublet", "quartet"], "starts_relaxed": {"by the learned potential": 36, "by DFT": 10}, "in_ωB97X-D3(BJ)": {"parts": [{"part": "W", "count": 1, "Hirshfeld_charge_e": 0.89, "Hirshfeld_spin": 2.97}, {"part": "Cl", "count": 1, "distances_Å": {"W–Cl": 2.187}, "Hirshfeld_charge_e": 0.05, "Hirshfeld_spin": 0.02}, {"part": "OH", "count": 1, "distances_Å": {"W–O": 1.795}, "Hirshfeld_charge_e": 0.06, "Hirshfeld_spin": 0.01}], "angles_degrees": {"Cl–W–O": [156]}, "zero_point_energy_eV": 0.398, "harmonic_wavenumbers_cm⁻¹": "80 476 586 598 861 3815", "atoms_Å": "W 0.000 0.000 0.000; Cl -0.845 -0.876 -1.817; O 0.210 0.244 1.766; H 0.100 0.153 2.723"}}, {"species": "WCl(OH)⁻", "spin": "quartet", "⟨S²⟩_in_ωB97M-V": 3.78, "spins_relaxed": ["doublet", "quartet", "sextet"], "starts_relaxed": {"by the learned potential": 54, "by DFT": 15}, "in_ωB97X-D3(BJ)": {"parts": [{"part": "W", "count": 1, "Hirshfeld_charge_e": -0.3, "Hirshfeld_spin": 2.86}, {"part": "Cl", "count": 1, "distances_Å": {"W–Cl": 2.374}, "Hirshfeld_charge_e": -0.41, "Hirshfeld_spin": 0.09}, {"part": "OH", "count": 1, "distances_Å": {"W–O": 1.946}, "Hirshfeld_charge_e": -0.3, "Hirshfeld_spin": 0.06}], "angles_degrees": {"Cl–W–O": [177]}, "zero_point_energy_eV": 0.344, "harmonic_wavenumbers_cm⁻¹": "43 119 311 611 653 3806", "atoms_Å": "W 0.000 0.000 0.000; Cl -1.183 -0.567 -1.979; O 1.045 0.485 1.568; H 0.532 0.480 2.384"}}], "notes_on_the_results": {"doubts": ["The methods disagree on the spin of WCl(OH): the quintet is lower in PBE0-D3(BJ) and r²SCAN-D4, by up to 0.24 eV. The relaxed WCl(OH) is taken as the triplet in every method.", "The methods disagree on the spin of WCl(OH): the singlet is lower in r²SCAN-D4, by up to 0.13 eV. The relaxed WCl(OH) is taken as the triplet in every method.", "The methods disagree on the spin of W(OH): the sextet is lower in PBE0-D3(BJ) and r²SCAN-D4, by up to 0.45 eV. The relaxed W(OH) is taken as the quartet in every method."]}, "run_times": ["search over shapes, conformers and spins, with the learned potential OrbMol-v2, 2 runs (3 to 4 atoms): 12 to 27 s each on 4 vCPUs (AMD EPYC).", "ωB97X-D3(BJ) relaxations of a neutral species, with its vibrations, and its single points in four functionals and with spin–orbit coupling, and its ions at that structure, its Hartree–Fock orbitals and its dipole in small fields, in PySCF, 5 runs (1 to 4 atoms): 20 to 778 s each on 4 vCPUs (AMD EPYC).", "CCSD(T) in a quadruple-zeta basis, in PySCF, 12 runs (2 to 4 atoms): 101 to 536 s each on 8 vCPUs (AMD EPYC).", "search over the ions' shapes, conformers and spins, with the learned potential OrbMol-v2, 2 runs (3 to 4 atoms): 20 to 25 s each on 4 vCPUs (AMD EPYC).", "ωB97X-D3(BJ) relaxations of a cation, with its vibrations, and its single points in four functionals and with spin–orbit coupling, in PySCF, 5 runs (1 to 4 atoms): 14 to 472 s each on 4 vCPUs (AMD EPYC, Intel Xeon).", "ωB97X-D3(BJ) relaxations of an anion, with its vibrations, and its single points in four functionals and with spin–orbit coupling, in PySCF, 5 runs (1 to 4 atoms): 13 to 653 s each on 4 vCPUs (AMD EPYC, Intel Xeon).", "CCSD(T) in a quadruple-zeta basis, in PySCF, 6 runs (1 to 2 atoms): 6 to 10 s each on 4 vCPUs (AMD EPYC)."]}